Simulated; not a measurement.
{"formula": "Ba20Ru11IrO48", "space_group": "Pm", "property": "band gap", "method": {"name": "HSE06, without phonons or spin–orbit coupling", "program": "dft", "known_error": "In our one test on a magnet of a 4d or 5d metal HSE06's gap was about 2 eV wider than the measured one, and in 44 magnetic insulators of 3d metals it missed by 0.7 eV on average."}, "notes": ["The least direct gap is taken within one spin.", "Spin–orbit coupling, which is left out, may change this gap.", "Coordinates of k are in the reciprocal axes of the conventional cell.", "The remaining notes are on the crystal's structure and ground state.", "The magnetic orders were compared without spin–orbit coupling, which is strong on Ru, and can change which is lowest.", "r²SCAN can choose the wrong magnetic order, or give one to a crystal that really has none."], "caution": "Some of these results are doubtful; see the notes after them.", "structure": {"cell": {"a": 10.917, "b": 5.89, "c": 19.745, "beta": 90.06}, "sites": [["Ba", "1a", 0, 0, 0], ["Ba", "1a", 0.0127, 0, 0.6238], ["Ba", "1a", 0.1524, 0, 0.4306], ["Ba", "1a", 0.1716, 0, 0.8277], ["Ba", "1a", 0.3105, 0, 0.2241], ["Ba", "1a", 0.4992, 0, 0.0086], ["Ba", "1a", 0.5127, 0, 0.3849], ["Ba", "1a", 0.6526, 0, 0.5778], ["Ba", "1a", 0.6704, 0, 0.1805], ["Ba", "1a", 0.8101, 0, 0.7846], ["Ba", "1b", 0.0848, 0.5, 0.2844], ["Ba", "1b", 0.2223, 0.5, 0.6812], ["Ba", "1b", 0.2439, 0.5, 0.0786], ["Ba", "1b", 0.3816, 0.5, 0.8847], ["Ba", "1b", 0.3953, 0.5, 0.5096], ["Ba", "1b", 0.5844, 0.5, 0.724], ["Ba", "1b", 0.7219, 0.5, 0.3277], ["Ba", "1b", 0.7423, 0.5, 0.9307], ["Ba", "1b", 0.8816, 0.5, 0.1236], ["Ba", "1b", 0.8961, 0.5, 0.4994], ["Ru", "1a", 0.3184, 0, 0.5817], ["Ru", "1a", 0.4134, 0, 0.6971], ["Ru", "1a", 0.5035, 0, 0.8242], ["Ru", "1a", 0.8188, 0, 0.4268], ["Ru", "1a", 0.9133, 0, 0.3113], ["Ru", "1a", 1.0033, 0, 0.1843], ["Ru", "1b", 0.0762, 0.5, 0.9272], ["Ru", "1b", 0.3913, 0.5, 0.3249], ["Ru", "1b", 0.5743, 0.5, 0.0818], ["Ru", "1b", 0.8908, 0.5, 0.6845], ["Ru", "1b", 0.9812, 0.5, 0.8117], ["Ir", "1b", 0.4811, 0.5, 0.1962], ["O", "1a", 0.0887, 0, 0.2772], ["O", "1a", 0.2334, 0, 0.6742], ["O", "1a", 0.388, 0, 0.8944], ["O", "1a", 0.4151, 0, 0.5021], ["O", "1a", 0.5888, 0, 0.7313], ["O", "1a", 0.7334, 0, 0.3343], ["O", "1a", 0.8878, 0, 0.1139], ["O", "1a", 0.9158, 0, 0.5064], ["O", "1b", 0.1611, 0.5, 0.8345], ["O", "1b", 0.3073, 0.5, 0.2298], ["O", "1b", 0.4795, 0.5, 1.0018], ["O", "1b", 0.5057, 0.5, 0.3956], ["O", "1b", 0.6609, 0.5, 0.1746], ["O", "1b", 0.8057, 0.5, 0.7775], ["O", "1b", 0.979, 0.5, 0.0065], ["O", "1b", 1.0059, 0.5, 0.6141], ["O", "2c", 0.1005, 0.2336, 0.1494], ["O", "2c", 0.1803, 0.2709, 0.9595], ["O", "2c", 0.2143, 0.2294, 0.5495], ["O", "2c", 0.2927, 0.2667, 0.3587], ["O", "2c", 0.3896, 0.2241, 0.7707], ["O", "2c", 0.4401, 0.234, 0.6248], ["O", "2c", 0.4557, 0.2594, 0.1231], ["O", "2c", 0.5036, 0.2741, 0.2712], ["O", "2c", 0.6008, 0.2332, 0.8592], ["O", "2c", 0.6793, 0.2724, 0.0495], ["O", "2c", 0.7149, 0.2294, 0.4591], ["O", "2c", 0.7934, 0.2666, 0.6497], ["O", "2c", 0.8896, 0.2241, 0.2377], ["O", "2c", 0.9402, 0.2341, 0.3836], ["O", "2c", 0.9547, 0.2659, 0.8839], ["O", "2c", 1.0049, 0.276, 0.738]], "relaxed_in": "r²SCAN", "starting_structure": "a guess, made by putting other elements into another crystal's structure, and relaxing or resizing it with learned potentials"}, "values": {"band_gap_eV": 1.53, "gap_type": "between opposite spins", "valence_top_at": "zone-boundary point k = (0.5, 0, −0.5)", "conduction_bottom_at": "zone-boundary point k = (0, 0, 0.5)", "least_direct_gap_eV": 1.54, "least_direct_gap_at": "zone-boundary point k = (0.5, 0, −0.5)", "band_gap_with_spin_orbit_eV": null}, "ground_state": {"method": "r²SCAN", "program": "dft", "energy_above_hull_meV_per_atom": 0, "band_gap_eV": 0.29, "band_gap_with_spin_orbit_eV": 0.3, "magnetic_order": "ferrimagnetic"}, "notes_on_the_results": {"notes": ["The valence top is in the minority spin, and the conduction bottom in the other.", "At their nearest, the two edges' k-points lie 0.29 Å⁻¹ apart.", "HSE06 can hold up moments and open a false gap in a compound of a 4d or 5d metal that is really a metal, as many ruthenates and molybdates are.", "HSE06 with spin–orbit coupling isn't set up here for magnets. The change that the coupling makes in r²SCAN would leave a gap of 1.54 eV, but what it does to this partly filled shell there needn't hold in HSE06.", "The remaining notes are on the crystal's structure and ground state.", "The ground state's band edges weren't searched for again with spin–orbit coupling, so its gap with that may be too wide."]}, "run_times": {"this_property": ["HSE06 single point with band energies (80 atoms, 4 k-points, bands at 2 k-points, spin-polarised): 3.3 min on 32 vCPUs (Intel Xeon)."]}}